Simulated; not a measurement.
{"formula": "LiGa4I5", "space_group": "I4", "property": "band gap", "method": {"name": "HSE06, without phonons or spin–orbit coupling, but for the values that name the coupling", "program": "dft", "known_error": "In our tests on 31 oxides and halides of Zn, Cd, Ga, In, Ge, Sn or Sb, HSE06's gap was nearly always narrower than the measured one, by 0.55 eV on average."}, "notes": ["The change that spin–orbit coupling makes to the gap is from HSE06 made self-consistent with it.", "Coordinates of k are in the reciprocal axes of the conventional cell."], "values": {"band_gap_eV": 2.23, "gap_type": "direct", "valence_top_at": "zone-boundary point k = (0.5, 0, 0.5)", "conduction_bottom_at": "zone-boundary point k = (0.5, 0, 0.5)", "least_direct_gap_eV": 2.23, "band_gap_with_spin_orbit_eV": 2.17, "least_direct_gap_with_spin_orbit_eV": 2.17}, "structure": {"cell": {"a": 10.118, "c": 6.456}, "sites": [["Li", "2a", 0, 0, 0], ["Ga", "8c", 0.1001, 0.3, 0.5341], ["I", "2a", 0, 0, 0.5398], ["I", "8c", 0.099, 0.2795, 0.0349]], "relaxed_in": "r²SCAN+rVV10", "starting_structure": "a calculated one from the Alexandria database"}, "ground_state": {"method": "r²SCAN+rVV10", "program": "dft", "energy_above_hull_meV_per_atom": 109, "band_gap_eV": 1.9, "band_gap_with_spin_orbit_eV": 1.85, "magnetic_order": "none"}, "run_times": {"this_property": ["HSE06 single point with band energies, 2 runs (10 atoms): 31 s (3×3×3 k-mesh, bands at 2 k-points) and 68 s (45 k-points, bands at 4 k-points) on 16 vCPUs (Intel Xeon).", "HSE06+SOC single point with band energies (10 atoms, 3×3×3 k-mesh, bands at 2 k-points): 2.9 min on 32 vCPUs (Intel Xeon).", "Together these used 2.0 vCPU-hours."]}}